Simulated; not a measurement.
{"formula": "Fe2CoGa", "space_group": "F-43m", "property": "relaxed structure and ground state", "method": {"name": "revPBE+D3", "program": "dft", "in_general": "The crystal is relaxed with density functional theory in a plane-wave PAW code, using revPBE+D3, with spin. That is revPBE, a GGA functional, with the D3(BJ) correction for dispersion forces. DFT starts from a learned potential's guess (PET-MAD or PET-OMat) where that lies near the starting structure, and from the starting structure too where the guess goes far. A few collinear magnetic orders are tried wherever a moment survives, and the relaxation keeps the starting symmetry unless such an order lowers it. All this is at 0 K, for perfectly ordered crystals, without zero-point energy, spin–orbit coupling or a Hubbard U."}, "structure": {"cell": {"a": 5.653}, "sites": [["Fe", "4a", 0, 0, 0], ["Fe", "4c", 0.25, 0.25, 0.25], ["Co", "4b", 0.5, 0.5, 0.5], ["Ga", "4d", 0.75, 0.75, 0.75]], "relaxed_in": "revPBE+D3", "starting_structure": "a calculated one from the Materials Project", "before_relaxation": {"space_group": "F-43m", "cell": {"a": 5.711}, "sites": [["Fe", "4a", 0, 0, 0], ["Fe", "4c", 0.25, 0.25, 0.25], ["Co", "4b", 0.5, 0.5, 0.5], ["Ga", "4d", 0.75, 0.75, 0.75]]}}, "values": {"volume_Å3_per_atom": 11.29, "density_g_per_cm3": 8.83, "formation_energy_eV_per_atom": -0.199, "band_gap_eV": 0.0, "magnetic_order": "ferromagnetic", "net_spin_moment_μB_per_formula_unit": 5.07, "largest_atomic_spin_moment_μB": 2.55}, "notes_on_the_results": {"notes": ["Relaxed Fe₂CoGa: space group F-43m, 4 atoms in the primitive cell, 11.29 Å³ per atom, 8.83 g/cm³", "Neighbours: Fe1 has 4 Fe at 2.45 Å, 4 Ga at 2.45 Å and 6 Co at 2.83 Å. Fe2 has 4 Co at 2.45 Å, 4 Fe at 2.45 Å and 6 Ga at 2.83 Å. Co has 10 Fe (4 at 2.45 and 6 at 2.83 Å) and 4 Ga at 2.45 Å. Ga has 10 Fe (4 at 2.45 and 6 at 2.83 Å) and 4 Co at 2.45 Å. The shortest Co–Co distance is 4.00 Å and Ga–Ga 4.00 Å.", "Formation energy: −0.199 eV per atom, from ferromagnetic bcc Fe (space group Im-3m), ferromagnetic hcp Co (space group P6_3/mmc) and α-Ga (space group Cmce).", "Magnetism: ferromagnetic, with a net moment of 5.07 μB per formula unit (μ₀M = 1.307 T). The moments within atomic spheres, whose radii are about 0.4 of each atom's shortest bond and so grow with it, are Fe1 1.65, Fe2 2.55, Co 1.08, Ga −0.05 μB.", "This is the lowest state found from 17 collinear starts. On the structure relaxed from parallel spins, rougher runs with fewer k-points give the states these energies in meV per Fe or Co atom, by the share of pairs that are opposed: parallel, 0; 1/4 of Fe1–Fe2 at 2.45 Å and 1/3 of Co–Fe1 at 2.83 Å (0.9 μB on Co), +79; 1/4 of Fe1–Fe2 at 2.45 Å and half of Co–Fe1 at 2.83 Å (0.9 μB on Co), +83. With each relaxed and with the full k-points, the best other state lies 81 meV per Fe or Co atom higher. The list leaves out further states, from +122 up.", "Band gap (revPBE+D3): none, so it is a metal. The density of states at the Fermi level, averaged over about 0.1 eV, is 0.82 per eV per atom. Its spin polarisation is 39%, in favour of the minority spin."]}, "run_times": {"this_calculation": ["The learned potential PET-OMat, first guess at the structure, which DFT may not use (4 atoms): 11 s on 4 vCPUs (AMD EPYC).", "revPBE+D3 single point, 10 runs: from 6 s (4 atoms, 9×9×9 k-mesh, light settings) to 27 s (8 atoms, 512 k-points, spin-polarised, light settings) on 4 vCPUs (Intel Xeon), summing to 2.3 min.", "revPBE+D3 relaxation, 2 runs (4 atoms, spin-polarised, 5 steps): 12 s (9×9×9 k-mesh) and 49 s (17×17×17 k-mesh) on 4 vCPUs (Intel Xeon).", "revPBE+D3 relaxation (8 atoms, 500 k-points, spin-polarised, 6 steps): 9 s on 16 vCPUs (AMD EPYC).", "revPBE+D3 single point, 10 runs (spin-polarised, light settings): from 10 s (4 atoms, 9×9×9 k-mesh) to 5.3 min (8 atoms, 512 k-points) on 4 vCPUs (Intel Xeon), summing to 15 min.", "revPBE+D3 single point (16 atoms, 256 k-points, spin-polarised, light settings): 46 s on 16 vCPUs (AMD EPYC).", "revPBE+D3 single point with band energies (4 atoms, 17×17×17 k-mesh, bands at 177 k-points, spin-polarised): 23 s on 4 vCPUs (Intel Xeon).", "s-dftd3, D3 dispersion energies at several volumes (4 atoms): 2 s on 4 vCPUs (Intel Xeon).", "Together these used 89 vCPU-minutes."]}}